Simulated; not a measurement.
{"subject": "Diffusion of Ca along the coincidence interface of Cu(111) with Ti-terminated TiN(111)", "series": ["Solutes and the host's own atoms diffusing along the coincidence interface of Cu(111) with Ti-terminated TiN(111), in which the moving element changes", "Diffusion of Ca along interfaces of Cu (fcc), in which the liner or cap changes"], "method": "Plane-wave PAW r²SCAN, at a cutoff of 510 eV, with no spin–orbit coupling, zero-point energy, tunnelling or entropy. The periodic cell has 147 sites and one defect, 8.8 Å from its images. Its size is fixed, as are the atoms at its second interface, 14.7 Å away through the Cu and 9.6 Å on the other side. The perfect crystal's cell has 108 sites, and meshes that are about as dense. A learned potential proposed the defect's forms and the hops between them, some of several atoms at once, from 4.5 Å into the Cu, where heights are negative, to 1.0 Å beyond the interface. The guest wasn't tried on the sites of the TiN or inside that, where it may lie lower. An optimiser of ours then relaxed on r²SCAN's forces the forms that might be lowest, and the forms and saddles of the lowest routes, aiming at 0.03 eV/Å, on 6 k-points and with a Gaussian smearing of 0.25 eV. Those runs had no spin. It passed by those of the host's hops that the potential, corrected by the case's DFT results, put about 0.3 eV or more under their route's top. Hops in which atoms pass from site to site in a ring round the cell were left out. Each relaxed hop was traced from end to end, in steps that move no atom by more than about 1 Å, so a short one may have no points but its ends and its top. No frequencies were calculated. Each energy is a single point on 35 k-points, with a search for lower electronic states, extrapolated from a smearing of 0.15 eV. There the program solves a few k-points and interpolates to the rest, and the search's trials take a coarser mesh. The other methods are such single points on r²SCAN's deciding structures, on 35 k-points, scaled to their own volume of Cu: PBEsol (480 eV, lengths × 0.9964) and RPBE (480 eV, lengths × 1.0269). Lengths, charges and moments are r²SCAN's. A route is a chain of hops that carries Ca on without end, at least partly along the named direction, and its migration barrier is its highest point over that defect's lowest form. A guest and its vacancy or extra atom travel together, within about half the cell's width, so routes on which they part are left out. Each activation energy counts from the lowest state in its own cell, so where the interface binds the mover it can have a higher one than the crystal and still carry more. An activation energy adds the cost of forming that defect from the lowest state of Ca in the same cell, with the host's atoms taken from or given to the perfect crystal.", "known_errors": "In random cases without a gap, a second search, twice as hard and on another potential, changed the easiest direction's value by 0.03 eV on average (2% of the mean value), and by over 0.1 eV in 4 of 32, and the other direction's by 0.02 eV on average (1% of the mean value), and by over 0.1 eV in 3 of 32. In tests, mostly of metals' grain boundaries, a new search in a cell of about twice the area changed the easiest direction's value by 0.15 eV on average (8% of the mean value), and by over 0.1 eV in 7 of 12, and the other direction's by 0.13 eV on average (6% of the mean value), and by over 0.1 eV in 3 of 11. One ordered boundary or interface at 0 K isn't a real one, which is more disordered and has many routes.", "lab_check": "This sort missed its lab check, of activation energies along wires' interfaces. Differences between liners or caps were off by 0.39 eV, or 128% of their measured size. Real liners and caps are often amorphous, and ours are crystals.", "clean_interface": {"method": "r²SCAN", "surface_cells_of_wire_and_partner": [4, 3], "angle_between_their_shortest_lattice_vectors_deg": 30.0, "wire_strain_percent": 0, "partner_principal_strains_percent": [-2.4, -2.4], "wire_thickness_A": 14.7, "partner_thickness_A": 9.6, "wire_atoms_in_a_full_layer": 12, "wire_atoms_added_at_the_interface": 0, "wires_outer_layers": [{"atoms": 12, "spacing_from_the_partners_first_layer_A": 2.27}], "pairs_across_the_interface": {"Cu-N": {"shortest_A": 3.52}, "Cu-Ti": {"shortest_A": 2.5, "within_3.5_A": {"pairs_per_nm2": 54.2, "mean_A": 2.87}}}, "work_of_separation_J_m2": 3.65, "work_of_parting_one_layer_within_the_wire_J_m2": 3.0, "found_by": "learned potentials' searches over translations and the number of the wire's atoms, with the lowest forms relaxed in r²SCAN. The orientation and termination were chosen, and the interface was kept sharp."}, "doubts": ["Some of these results are doubtful; see the notes after them."], "in_the_perfect_crystal": [{"defect": "Ca on a site", "searched": {"PET-MAD": {"starts": 5, "forms": 1}, "r²SCAN": {"forms": 1}}, "forms": [{"form": "A", "Ca": {"neighbours_A": {"Cu": [2.67, 2.67, 2.67, 2.67, 2.67, 2.67, 2.67, 2.67, 2.67, 2.67, 2.67, 2.67]}, "next_atom_beyond_those_A": 3.55, "Voronoi_volume_A3": 13.4, "from_the_nearest_Cu_site_A": 0.0, "Bader_charge_e": 1.2}, "over_the_lowest_form_eV": {"r²SCAN": 0.0}}], "lowest_form_over_the_lowest_state_of_Ca_here_eV": {"r²SCAN": 0.0, "PBEsol": 0.0, "RPBE": 0.0}}, {"defect": "Ca in place of Cu, with one Cu vacancy", "searched": {"PET-MAD": {"starts": 20, "forms": 6, "paths": 11}, "r²SCAN": {"forms": 2, "paths": 1}}, "forms": [{"form": "A", "Ca": {"neighbours_A": {"Cu": [2.53, 2.53, 2.53, 2.53, 2.85, 2.85, 2.86, 2.87]}, "next_atom_beyond_those_A": 3.28, "Voronoi_volume_A3": 16.3, "from_the_nearest_Cu_site_A": 1.24, "Bader_charge_e": 1.28}, "emptiest_Cu_site_before_it_was_emptied": {"neighbours_A": {"Cu": [2.53, 2.53, 2.53, 2.53, 2.53, 2.53, 2.53, 2.53, 2.53, 2.53, 2.53, 2.53]}, "next_atom_beyond_those_A": 3.58, "Voronoi_volume_A3": 11.4}, "nearest_atom_to_that_site_now_A": 1.29, "Ca_to_that_A": 1.29, "over_the_lowest_form_eV": {"r²SCAN": 0.0}}, {"form": "B", "Ca": {"neighbours_A": {"Cu": [2.66, 2.66, 2.66, 2.67, 2.67, 2.67, 2.67, 2.68, 2.68, 2.68, 2.68, 2.68]}, "next_atom_beyond_those_A": 3.53, "Voronoi_volume_A3": 13.5, "from_the_nearest_Cu_site_A": 0.03, "Bader_charge_e": 1.2}, "emptiest_Cu_site_before_it_was_emptied": {"neighbours_A": {"Cu": [2.53, 2.53, 2.53, 2.53, 2.53, 2.53, 2.53, 2.53, 2.53, 2.53, 2.53, 2.53]}, "next_atom_beyond_those_A": 3.58, "Voronoi_volume_A3": 11.4}, "nearest_atom_to_that_site_now_A": 2.38, "Ca_to_that_A": 4.35, "over_the_lowest_form_eV": {"r²SCAN": 0.7}}], "lowest_form_over_the_lowest_state_of_Ca_here_eV": {"r²SCAN": 0.42, "PBEsol": 0.54, "RPBE": 0.36}, "main_hops": [{"hop": 1, "between_forms": ["A", "B"], "atoms_that_move_A": [["Cu", 2.35], ["Ca", 1.22]], "Ca_at_the_top": {"neighbours_A": {"Cu": [2.6, 2.61, 2.61, 2.63, 2.68, 2.69, 2.77, 2.78, 2.78, 2.79, 2.86, 2.87]}, "next_atom_beyond_those_A": 3.29, "Voronoi_volume_A3": 14.2, "Bader_charge_e": 1.23}, "top_over_its_two_ends_eV": {"r²SCAN": [0.94, 0.23]}, "top_over_the_lowest_form_eV": {"r²SCAN": 0.94}}], "lowest_route_in_any_direction": {"hops_in_a_repeat": 4, "repeat_A": 2.53, "highest_hop": 1, "migration_barrier_eV": {"r²SCAN": 0.94, "PBEsol": 0.94, "RPBE": 0.8}}}, {"defect": "Ca as an interstitial, or on a site beside an interstitial Cu atom", "not_calculated": "The learned potential put this defect's forms, and any routes that it found, over 1 eV above another's."}], "at_the_interface": [{"defect": "Ca on a site", "searched": {"PET-MAD": {"starts": 20, "forms": 4}, "r²SCAN": {"forms": 3}}, "forms": [{"form": "A", "Ca": {"height_A": -3.13, "neighbours_A": {"Cu": [2.62, 2.62, 2.64, 2.65, 2.66, 2.67, 2.68, 2.7, 2.71, 2.73, 2.73, 2.75]}, "next_atom_beyond_those_A": 3.36, "Voronoi_volume_A3": 13.5, "from_the_nearest_Cu_site_A": 0.13, "Bader_charge_e": 1.2}, "over_the_lowest_form_eV": {"r²SCAN": 0.0}}, {"form": "B", "Ca": {"height_A": -3.13, "neighbours_A": {"Cu": [2.63, 2.63, 2.63, 2.67, 2.67, 2.67, 2.68, 2.68, 2.68, 2.73, 2.73, 2.73]}, "next_atom_beyond_those_A": 3.52, "Voronoi_volume_A3": 13.5, "from_the_nearest_Cu_site_A": 0.1}, "over_the_lowest_form_eV": {"r²SCAN": 0.07}}], "lowest_form_over_the_lowest_state_of_Ca_here_eV": {"PBEsol": 0.0, "RPBE": 0.0}}, {"defect": "Ca in place of Cu, with one Cu vacancy", "searched": {"PET-MAD": {"starts": 96, "forms": 60, "paths": 210}, "r²SCAN": {"forms": 15, "paths": 11, "further_tops_looked_at": 19}}, "forms": [{"form": "A", "Ca": {"height_A": -2.31, "neighbours_A": {"Cu": [2.56, 2.57, 2.61, 2.64, 2.77, 2.8, 2.89, 2.96, 2.99, 3.04, 3.18]}, "next_atom_beyond_those_A": 3.27, "Voronoi_volume_A3": 16.5, "from_the_nearest_Cu_site_A": 1.03, "Bader_charge_e": 1.28}, "emptiest_Cu_site_before_it_was_emptied": {"height_A": -1.16, "neighbours_A": {"Cu": [2.4, 2.49, 2.53, 2.53, 2.54, 2.54, 2.54, 2.59, 2.66], "Ti": [2.5]}, "next_atom_beyond_those_A": 3.12, "Voronoi_volume_A3": 12.5}, "nearest_atom_to_that_site_now_A": 1.64, "Ca_to_that_A": 1.64, "host_atoms_well_off_their_sites": 1, "over_the_lowest_form_eV": {"r²SCAN": 0.0}}, {"form": "B", "Ca": {"height_A": -2.39, "neighbours_A": {"Cu": [2.55, 2.57, 2.59, 2.6, 2.75, 2.76, 2.96, 2.96, 2.97, 2.98, 3.12, 3.16]}, "next_atom_beyond_those_A": 3.38, "Voronoi_volume_A3": 16.3, "from_the_nearest_Cu_site_A": 1.08, "Bader_charge_e": 1.28}, "emptiest_Cu_site_before_it_was_emptied": {"height_A": -1.16, "neighbours_A": {"Cu": [2.4, 2.49, 2.53, 2.53, 2.54, 2.54, 2.54, 2.59, 2.66], "Ti": [2.5]}, "next_atom_beyond_those_A": 3.12, "Voronoi_volume_A3": 12.5}, "nearest_atom_to_that_site_now_A": 1.44, "Ca_to_that_A": 1.44, "over_the_lowest_form_eV": {"r²SCAN": 0.04}}, {"form": "C", "Ca": {"height_A": -3.19, "neighbours_A": {"Cu": [2.55, 2.56, 2.56, 2.59, 2.81, 2.89, 2.89, 2.93, 3.04, 3.07, 3.08, 3.08]}, "next_atom_beyond_those_A": 3.3, "Voronoi_volume_A3": 16.4, "from_the_nearest_Cu_site_A": 0.87, "Bader_charge_e": 1.29}, "emptiest_Cu_site_before_it_was_emptied": {"height_A": -3.22, "neighbours_A": {"Cu": [2.49, 2.5, 2.51, 2.51, 2.52, 2.53, 2.54, 2.54, 2.54, 2.56, 2.59, 2.6]}, "next_atom_beyond_those_A": 3.46, "Voronoi_volume_A3": 11.5}, "nearest_atom_to_that_site_now_A": 1.66, "Ca_to_that_A": 1.66, "over_the_lowest_form_eV": {"r²SCAN": 0.42}}, {"form": "D", "Ca": {"height_A": -3.17, "neighbours_A": {"Cu": [2.55, 2.56, 2.58, 2.6, 2.72, 2.76, 2.97, 3.04, 3.04, 3.05, 3.05, 3.07, 3.22]}, "next_atom_beyond_those_A": 3.59, "Voronoi_volume_A3": 16.3, "from_the_nearest_Cu_site_A": 0.81}, "emptiest_Cu_site_before_it_was_emptied": {"height_A": -3.22, "neighbours_A": {"Cu": [2.49, 2.5, 2.51, 2.51, 2.52, 2.53, 2.54, 2.54, 2.54, 2.56, 2.59, 2.6]}, "next_atom_beyond_those_A": 3.46, "Voronoi_volume_A3": 11.5}, "nearest_atom_to_that_site_now_A": 1.75, "Ca_to_that_A": 1.75, "over_the_lowest_form_eV": {"r²SCAN": 0.48}}, {"form": "E", "Ca": {"height_A": -3.14, "neighbours_A": {"Cu": [2.61, 2.64, 2.65, 2.68, 2.7, 2.7, 2.72, 2.72, 2.75, 2.75, 2.76, 2.76]}, "next_atom_beyond_those_A": 3.36, "Voronoi_volume_A3": 13.9, "from_the_nearest_Cu_site_A": 0.12, "Bader_charge_e": 1.22}, "emptiest_Cu_site_before_it_was_emptied": {"height_A": -3.22, "neighbours_A": {"Cu": [2.49, 2.5, 2.51, 2.51, 2.52, 2.53, 2.54, 2.54, 2.54, 2.56, 2.59, 2.6]}, "next_atom_beyond_those_A": 3.46, "Voronoi_volume_A3": 11.5}, "nearest_atom_to_that_site_now_A": 2.28, "Ca_to_that_A": 4.98, "over_the_lowest_form_eV": {"r²SCAN": 0.93}}, {"form": "F", "Ca": {"height_A": -3.15, "neighbours_A": {"Cu": [2.62, 2.63, 2.64, 2.66, 2.67, 2.67, 2.67, 2.67, 2.68, 2.71, 2.75, 2.77]}, "next_atom_beyond_those_A": 3.34, "Voronoi_volume_A3": 13.5, "from_the_nearest_Cu_site_A": 0.34, "Bader_charge_e": 1.2}, "emptiest_Cu_site_before_it_was_emptied": {"height_A": -1.16, "neighbours_A": {"Cu": [2.4, 2.49, 2.53, 2.53, 2.54, 2.54, 2.54, 2.59, 2.66], "Ti": [2.5]}, "next_atom_beyond_those_A": 3.12, "Voronoi_volume_A3": 12.5}, "nearest_atom_to_that_site_now_A": 1.98, "Ca_to_that_A": 3.59, "over_the_lowest_form_eV": {"r²SCAN": 1.07}}], "lowest_form_over_the_lowest_state_of_Ca_here_eV": {"r²SCAN": 0.0, "PBEsol": 0.07, "RPBE": 0.02}, "main_hops": [{"hop": 1, "between_forms": ["C", "one that isn't listed"], "atoms_that_move_A": [["Cu", 2.19], ["Ca", 0.83]], "Ca_at_the_top": {"height_A": -3.17, "neighbours_A": {"Cu": [2.57, 2.57, 2.62, 2.65, 2.72, 2.74, 2.78, 2.87, 2.88, 2.89, 2.9, 3.05, 3.19, 3.27]}, "next_atom_beyond_those_A": 3.65, "Voronoi_volume_A3": 14.9, "Bader_charge_e": 1.25}, "top_over_the_lowest_form_eV": {"r²SCAN": 1.24}}, {"hop": 2, "between_forms": ["C", "E"], "atoms_that_move_A": [["Cu", 2.22], ["Ca", 1.69]], "Ca_at_the_top": {"height_A": -3.19, "neighbours_A": {"Cu": [2.56, 2.6, 2.62, 2.64, 2.66, 2.67, 2.83, 2.86, 2.86, 2.87, 2.96, 3.14, 3.21]}, "next_atom_beyond_those_A": 3.32, "Voronoi_volume_A3": 14.8, "Bader_charge_e": 1.25}, "top_over_its_two_ends_eV": {"r²SCAN": [0.87, 0.35]}, "top_over_the_lowest_form_eV": {"r²SCAN": 1.28}}, {"hop": 3, "between_forms": ["D", "F"], "atoms_that_move_A": [["Cu", 2.6]], "Cu_at_the_top": {"height_A": -2.34, "neighbours_A": {"Cu": [2.34, 2.38, 2.41, 2.48, 2.54, 2.67, 2.76, 2.83], "Ca": [2.76]}, "next_atom_beyond_those_A": 3.09, "Voronoi_volume_A3": 14.0, "Bader_charge_e": -0.06}, "top_over_its_two_ends_eV": {"r²SCAN": [0.81, 0.23]}, "top_over_the_lowest_form_eV": {"r²SCAN": 1.29}}], "lowest_route_along_[-101]": {"hops_in_a_repeat": 19, "repeat_A": {"[-101]": 5.06, "[1-21]": 0.0}, "highest_hop": 3, "migration_barrier_eV": {"r²SCAN": 1.29, "PBEsol": 1.24, "RPBE": 1.02}}, "lowest_route_along_[1-21]": {"hops_in_a_repeat": 19, "repeat_A": {"[-101]": 2.53, "[1-21]": 4.38}, "highest_hop": 3, "migration_barrier_eV": {"r²SCAN": 1.29, "PBEsol": 1.24, "RPBE": 1.02}}}, {"defect": "Ca as an interstitial, or on a site beside an interstitial Cu atom", "searched": {"PET-MAD": {"starts": 117, "forms": 26, "paths": 132}, "r²SCAN": {"forms": 1}}, "forms": [{"form": "A", "Ca": {"height_A": -1.37, "neighbours_A": {"Cu": [2.61, 2.63, 2.66, 2.68, 2.7, 2.71, 2.71, 2.74, 2.79, 2.98, 3.17], "Ti": [2.7]}, "next_atom_beyond_those_A": 3.41, "Voronoi_volume_A3": 14.8, "from_the_nearest_Cu_site_A": 0.66, "Bader_charge_e": 1.19}, "Cu_atom_farthest_off_a_site": {"height_A": -2.41, "neighbours_A": {"Cu": [2.16, 2.21, 2.25, 2.25, 2.32, 2.35, 2.58, 2.6]}, "next_atom_beyond_those_A": 2.92, "Voronoi_volume_A3": 10.5, "from_the_nearest_Cu_site_A": 1.19}, "Ca_to_that_A": 2.98, "host_atoms_well_off_their_sites": 3, "over_the_lowest_form_eV": {"r²SCAN": 0.0}}], "main_hops": [], "lowest_route_along_[-101]": "None was finished.", "lowest_route_along_[1-21]": "None was finished."}], "result": {"in the perfect crystal": {"carried_in_r²SCAN_by": "Ca in place of Cu, with one Cu vacancy", "activation_energy_eV": {"r²SCAN": 1.35, "PBEsol": 1.47, "RPBE": 1.16}}, "along [-101]": {"carried_in_r²SCAN_by": "Ca in place of Cu, with one Cu vacancy", "activation_energy_eV": {"r²SCAN": 1.29, "PBEsol": 1.31, "RPBE": 1.04}}, "along [1-21]": {"carried_in_r²SCAN_by": "Ca in place of Cu, with one Cu vacancy", "activation_energy_eV": {"r²SCAN": 1.29, "PBEsol": 1.31, "RPBE": 1.04}}, "segregation_energy_eV_negative_if_bound": {"r²SCAN": -0.11, "PBEsol": -0.04, "RPBE": -0.16}, "easiest_top_over_the_lowest_state_in_the_perfect_crystal_eV": {"r²SCAN": 1.19, "PBEsol": 1.27, "RPBE": 0.89}, "easiest_direction_less_the_perfect_crystal_eV": {"r²SCAN": -0.06, "PBEsol": -0.16, "RPBE": -0.11}, "agreement": "The methods agree on the sign. In r²SCAN, PBEsol and RPBE the activation energy is lower along the interface. They span 0.10 eV, or 62% of the largest.", "with_the_segregation_energy_counted": {"about": "That difference plus the segregation energy is the change in the activation energy of the flux of Ca, while it's dilute and in equilibrium with the perfect crystal. A strongly bound one soon fills its sites, and then gains less.", "easiest_direction_less_the_perfect_crystal_eV": {"r²SCAN": -0.17, "PBEsol": -0.2, "RPBE": -0.27}, "agreement": "The methods agree on the sign. In r²SCAN, PBEsol and RPBE that flux has a lower activation energy along the interface. They span 0.10 eV, or 37% of the largest."}, "log10_rates": {"about": "The common logarithm of (kT/h) exp(−E/kT), per second, with that activation energy as E. The prefactor is assumed, and entropies and correlation are left out, so it may be off by a few powers of ten.", "at_100_C": {"easiest direction": {"r²SCAN": -4.5, "PBEsol": -4.8, "RPBE": -1.2, "spread": 3.6}, "perfect crystal": {"r²SCAN": -5.3, "PBEsol": -7.0, "RPBE": -2.8, "spread": 4.2}}, "at_400_C": {"easiest direction": {"r²SCAN": 3.5, "PBEsol": 3.3, "RPBE": 5.4, "spread": 2.1}, "perfect crystal": {"r²SCAN": 3.0, "PBEsol": 2.1, "RPBE": 4.5, "spread": 2.4}}}}, "structures": {"of": "Ca in place of Cu, with one Cu vacancy, at the interface, relaxed in r²SCAN", "cell_A": [[7.5849, 4.3791, 0.0], [-7.5849, 4.3791, 0.0], [0.0, 0.0, 24.2582]], "interface_at_z_A": 12.13, "symbols": "N N N Ti Ti Ti N N N Ti Ti Ti N N N Ti Ti Ti Cu Cu Cu Cu Cu Cu Cu Cu Cu Cu Cu Cu Ti Ti Ti N N N Ti Ti Ti N N N Ti Ti Ti Ti Ti Ti N N N Ti Ti Ti N N N Ti Ti Ti Ti Ti Ti N N N Ti Ti Ti N N N Ti Ti Ti Cu Cu Cu Cu Cu Cu Cu Cu Cu Cu Cu Cu Cu Cu Cu Cu Cu Cu Cu Cu Cu Cu Cu Cu Cu Cu Cu Cu Cu Cu Cu Cu Cu Cu Cu Cu Cu Cu Cu Cu Cu Cu Cu Cu Cu Cu Cu Cu Cu Cu Cu Cu Cu Cu Cu Cu Cu Cu Cu Cu Cu Cu Cu Cu Cu Cu Cu Cu Cu Cu Ca", "lowest_form_A": [[-1.7, 2.94, 19.38], [0.83, 1.48, 19.42], [3.36, 0.02, 19.42], [2.54, 1.51, 20.56], [-2.52, 4.37, 20.56], [-0.04, 2.94, 20.56], [-4.22, 7.32, 19.38], [-1.7, 5.86, 19.42], [0.83, 4.4, 19.42], [0.01, 5.89, 20.56], [-5.05, 8.75, 20.56], [-2.57, 7.32, 20.56], [0.83, 7.32, 19.38], [3.36, 5.86, 19.42], [5.89, 4.4, 19.42], [5.06, 5.89, 20.56], [0.01, 8.75, 20.56], [2.49, 7.32, 20.56], [0.97, 2.94, 22.84], [2.03, 0.63, 22.84], [4.56, 0.86, 22.84], [-1.7, 2.94, 22.77], [-1.56, 7.32, 22.84], [-0.5, 5.01, 22.84], [2.03, 5.24, 22.84], [-4.22, 7.32, 22.77], [3.5, 7.32, 22.84], [4.56, 5.01, 22.84], [7.08, 5.24, 22.84], [0.83, 7.32, 22.77], [2.5, 1.54, 13.29], [-2.55, 4.38, 13.27], [-0.04, 2.97, 13.33], [-0.86, 1.48, 14.41], [1.66, 0.04, 14.41], [1.66, 2.96, 14.47], [3.36, 0.04, 15.64], [-1.7, 2.96, 15.66], [0.82, 1.48, 15.64], [-0.01, 0.03, 16.91], [-0.01, 2.95, 16.92], [2.51, 1.49, 16.92], [1.67, 2.94, 18.19], [-0.85, 1.48, 18.19], [1.68, 0.03, 18.18], [-0.01, 5.91, 13.26], [-5.06, 8.76, 13.29], [-2.54, 7.34, 13.26], [-3.38, 5.87, 14.42], [-0.86, 4.44, 14.43], [-0.85, 7.35, 14.41], [0.82, 4.42, 15.66], [-4.22, 7.33, 15.66], [-1.7, 5.87, 15.64], [-2.54, 4.41, 16.91], [-2.54, 7.33, 16.92], [-0.01, 5.88, 16.92], [-0.86, 7.32, 18.18], [-3.38, 5.86, 18.19], [-0.85, 4.41, 18.19], [5.04, 5.9, 13.27], [-0.02, 8.79, 13.16], [2.51, 7.34, 13.26], [1.67, 5.87, 14.42], [4.21, 4.42, 14.42], [4.19, 7.33, 14.44], [5.89, 4.42, 15.63], [0.83, 7.34, 15.63], [3.36, 5.87, 15.65], [2.52, 4.41, 16.92], [2.51, 7.33, 16.91], [5.04, 5.87, 16.92], [4.2, 7.32, 18.18], [1.68, 5.86, 18.19], [4.21, 4.41, 18.19], [2.14, 2.14, 0.65], [3.39, -0.02, 0.66], [0.83, -0.04, 0.65], [-0.39, 2.19, 0.65], [3.41, 1.39, 2.72], [2.14, 3.57, 2.72], [-0.38, 3.58, 2.71], [0.88, 1.39, 2.72], [-0.35, 0.62, 4.79], [-1.62, 2.8, 4.75], [0.91, 2.8, 4.8], [2.17, 0.63, 4.81], [0.94, -0.15, 6.88], [-0.33, 2.03, 6.87], [2.18, 2.03, 6.92], [3.46, -0.14, 6.85], [-0.3, 3.5, 8.89], [3.51, 1.28, 8.94], [2.24, 3.48, 8.96], [1.32, 3.04, 11.28], [2.78, 0.26, 11.19], [-1.33, 2.72, 11.08], [-0.38, 6.52, 0.64], [0.86, 4.35, 0.65], [-1.7, 4.34, 0.65], [-2.93, 6.57, 0.65], [0.89, 5.77, 2.7], [-0.39, 7.96, 2.71], [-2.92, 7.96, 2.71], [-1.65, 5.76, 2.7], [-2.88, 4.99, 4.76], [-4.16, 7.18, 4.79], [-1.63, 7.18, 4.76], [-0.35, 4.98, 4.74], [-1.59, 4.22, 6.8], [-2.86, 6.42, 6.83], [-0.32, 6.38, 6.74], [0.95, 4.21, 6.84], [-2.82, 7.82, 8.91], [-1.53, 5.64, 8.81], [0.99, 5.67, 8.88], [-0.36, 7.69, 8.77], [-1.25, 7.12, 11.0], [-0.11, 4.88, 10.96], [-2.52, 5.07, 10.9], [-3.93, 7.1, 11.05], [4.68, 6.52, 0.64], [5.91, 4.35, 0.65], [3.36, 4.34, 0.65], [2.13, 6.57, 0.65], [5.94, 5.76, 2.71], [4.67, 7.95, 2.7], [2.15, 7.97, 2.72], [3.41, 5.77, 2.7], [2.17, 5.0, 4.77], [0.91, 7.2, 4.76], [3.43, 7.2, 4.76], [4.69, 5.0, 4.76], [3.46, 4.22, 6.84], [2.2, 6.42, 6.82], [4.71, 6.44, 6.78], [5.99, 4.23, 6.82], [2.32, 7.78, 8.92], [3.5, 5.65, 8.84], [5.86, 5.69, 8.82], [4.79, 7.88, 8.91], [3.9, 6.97, 11.03], [5.06, 4.78, 11.0], [2.45, 5.11, 10.93], [1.14, 7.14, 11.04], [0.66, 1.04, 9.82]], "top_of_the_easiest_route_A": [[-1.7, 2.94, 19.38], [0.83, 1.48, 19.42], [3.36, 0.02, 19.42], [2.54, 1.51, 20.56], [-2.52, 4.37, 20.56], [-0.04, 2.94, 20.56], [-4.22, 7.32, 19.38], [-1.7, 5.86, 19.42], [0.83, 4.4, 19.42], [0.01, 5.89, 20.56], [-5.05, 8.75, 20.56], [-2.57, 7.32, 20.56], [0.83, 7.32, 19.38], [3.36, 5.86, 19.42], [5.89, 4.4, 19.42], [5.06, 5.89, 20.56], [0.01, 8.75, 20.56], [2.49, 7.32, 20.56], [0.97, 2.94, 22.84], [2.03, 0.63, 22.84], [4.56, 0.86, 22.84], [-1.7, 2.94, 22.77], [-1.56, 7.32, 22.84], [-0.5, 5.01, 22.84], [2.03, 5.24, 22.84], [-4.22, 7.32, 22.77], [3.5, 7.32, 22.84], [4.56, 5.01, 22.84], [7.08, 5.24, 22.84], [0.83, 7.32, 22.77], [2.53, 1.51, 13.33], [-2.54, 4.4, 13.25], [-0.02, 2.97, 13.3], [-0.85, 1.49, 14.43], [1.68, 0.04, 14.46], [1.68, 2.98, 14.42], [3.36, 0.03, 15.66], [-1.7, 2.95, 15.66], [0.83, 1.49, 15.66], [-0.01, 0.03, 16.92], [-0.01, 2.95, 16.92], [2.52, 1.49, 16.92], [1.67, 2.94, 18.19], [-0.85, 1.48, 18.19], [1.68, 0.03, 18.19], [-0.03, 5.91, 13.31], [-5.07, 8.79, 13.09], [-2.54, 7.36, 13.29], [-3.37, 5.88, 14.44], [-0.86, 4.42, 14.44], [-0.86, 7.35, 14.45], [0.84, 4.42, 15.63], [-4.23, 7.35, 15.64], [-1.7, 5.87, 15.66], [-2.54, 4.41, 16.92], [-2.54, 7.33, 16.92], [-0.01, 5.87, 16.92], [-0.86, 7.32, 18.19], [-3.38, 5.86, 18.19], [-0.85, 4.41, 18.19], [5.03, 5.87, 13.3], [0.02, 8.78, 13.26], [2.51, 7.34, 13.3], [1.68, 5.86, 14.41], [4.18, 4.42, 14.42], [4.2, 7.33, 14.44], [5.9, 4.42, 15.66], [0.83, 7.34, 15.66], [3.35, 5.86, 15.64], [2.52, 4.41, 16.91], [2.52, 7.32, 16.92], [5.04, 5.87, 16.92], [4.2, 7.32, 18.19], [1.68, 5.86, 18.19], [4.2, 4.41, 18.19], [2.13, 2.14, 0.64], [3.38, -0.02, 0.65], [0.82, -0.04, 0.64], [-0.4, 2.19, 0.64], [3.38, 1.4, 2.71], [2.12, 3.58, 2.71], [-0.4, 3.58, 2.69], [0.86, 1.38, 2.69], [-0.39, 0.57, 4.71], [-1.65, 2.8, 4.72], [0.88, 2.8, 4.75], [2.13, 0.63, 4.78], [0.9, -0.17, 6.82], [-0.38, 1.96, 6.72], [2.12, 2.08, 6.92], [3.4, -0.12, 6.83], [1.02, 1.06, 8.95], [3.43, 1.3, 8.95], [1.18, 2.27, 11.21], [2.45, 0.22, 11.08], [-0.4, 0.43, 10.87], [-1.52, 2.56, 11.19], [-0.39, 6.51, 0.63], [0.85, 4.35, 0.64], [-1.71, 4.34, 0.64], [-2.94, 6.57, 0.65], [0.87, 5.77, 2.69], [-0.41, 7.93, 2.68], [-2.94, 7.96, 2.72], [-1.67, 5.76, 2.68], [-2.94, 5.01, 4.73], [-4.2, 7.2, 4.8], [-1.66, 7.17, 4.75], [-0.39, 5.0, 4.71], [-1.67, 4.24, 6.73], [-2.93, 6.42, 6.81], [-0.35, 6.39, 6.8], [0.93, 4.28, 6.69], [-2.9, 7.78, 8.92], [-1.63, 5.71, 8.79], [1.01, 5.73, 8.92], [-0.34, 7.78, 8.88], [-1.32, 6.84, 11.04], [0.31, 4.65, 11.21], [-2.57, 4.76, 10.81], [-3.88, 6.76, 11.18], [4.67, 6.52, 0.64], [5.9, 4.35, 0.65], [3.35, 4.34, 0.65], [2.13, 6.57, 0.65], [5.92, 5.76, 2.69], [4.65, 7.96, 2.69], [2.12, 7.97, 2.71], [3.4, 5.78, 2.69], [2.18, 5.02, 4.73], [0.89, 7.18, 4.76], [3.42, 7.2, 4.77], [4.67, 4.99, 4.78], [3.4, 4.22, 6.9], [2.19, 6.43, 6.82], [4.71, 6.42, 6.81], [5.94, 4.18, 6.82], [2.24, 7.78, 8.93], [3.49, 5.66, 8.89], [5.9, 5.52, 8.88], [4.66, 7.81, 8.84], [3.66, 6.84, 11.05], [4.71, 4.61, 11.05], [2.4, 3.79, 9.79], [1.09, 6.98, 11.09], [-0.21, 3.38, 8.96]]}, "notes_on_the_results": {"doubts": ["For Ca in place of Cu, with one Cu vacancy, at the interface: in this narrow cell it can travel through its periodic image, by a closed row of displaced atoms or by leaving a part of itself behind, which is no lone defect's route. Such forms, and the hops whose proposed paths do so, were set aside. ", "For Ca as an interstitial, or on a site beside an interstitial Cu atom, at the interface: in this narrow cell its displaced atoms can form a row that closes on its own image, which is no lone defect. Such forms were set aside, with the hops whose proposed paths pass them, though one such form lies 2.64 eV lower in r²SCAN, at the relaxations' settings. "]}, "run_times": ["search for forms and paths on the learned potential PET-MAD, 31 runs (107 to 148 atoms): 2 to 3,245 s each on 8 vCPUs (AMD EPYC, Intel Xeon).", "search for forms and paths on the learned potential PET-MAD, 4 runs (146 to 148 atoms): 693 to 3,326 s each on 16 vCPUs (AMD EPYC, Intel Xeon).", "force constants on the learned potential PET-MAD, from which DFT's optimiser starts, 24 runs (146 to 148 atoms): 38 to 366 s each on 8 vCPUs (AMD EPYC, Intel Xeon).", "r²SCAN relaxations of forms, paths and saddles in the DFT code, 31 runs (146 to 148 atoms): 11 to 187 s each on one H100.", "r²SCAN single point, with a search for lower electronic states, in the DFT code, 17 runs (107 to 148 atoms): 39 to 76 s each on one H100.", "PBEsol stresses of the perfect crystal, for its lattice, in the DFT code (1 atoms): 4 s on 16 vCPUs (AMD EPYC).", "PBEsol single point, with a search for lower electronic states, in the DFT code, 10 runs (107 to 148 atoms): 24 to 35 s each on one H100.", "RPBE stresses of the perfect crystal, for its lattice, in the DFT code (1 atoms): 5 s on 16 vCPUs (AMD EPYC).", "RPBE single point, with a search for lower electronic states, in the DFT code, 10 runs (107 to 148 atoms): 25 to 41 s each on one H100.", "r²SCAN single point, with a search for lower electronic states, in the DFT code (147 atoms): 46 s on one H200.", "PBEsol single point, with a search for lower electronic states, in the DFT code (147 atoms): 26 s on one H200.", "RPBE single point, with a search for lower electronic states, in the DFT code (147 atoms): 28 s on one H200.", "r²SCAN relaxations of forms, paths and saddles in the DFT code, 4 runs (107 to 108 atoms): 323 to 667 s each on 8 vCPUs (AMD EPYC 9755)."]}